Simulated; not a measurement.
{"formula": "Ag2Cu2O3", "space_group": "I4_1/amd", "property": "magnetic ground state among collinear orders", "method": {"name": "r²SCAN", "program": "dft", "known_error": "On insulators without a U in our tests, it told rightly whether a magnet has a net moment or is an antiferromagnet in 124 of 135, missed measured ordered moments by 0.4 μB on average, and gave an order to 9 of 22 that really have none."}, "notes": ["The moments are spins alone, and a site's is that within a sphere whose radius is about 0.4 of its atom's shortest bond.", "A label such as O2 counts that element's sites, in the structure's order.", "r²SCAN binds monovalent Cu in oxides too weakly against divalent Cu and the metal, by about 0.1 eV for each Cu atom in our test against measurement. So it makes Cu₂O unstable against CuO and Cu, though the real one is stable."], "caution": "Some of these results are doubtful; see the notes after them.", "structure": {"origin_choice": 2, "cell": {"a": 5.871, "c": 10.719}, "sites": [["Ag", "8c", 0, 0, 0], ["Cu", "8d", 0, 0, 0.5], ["O", "4b", 0, 0.25, 0.375], ["O", "8e", 0, 0.25, 0.1372]], "relaxed_in": "r²SCAN", "starting_structure": "a measured one from the Crystallography Open Database"}, "values": {"magnetic_order": "antiferromagnetic", "kind_of_order_is_decided_in_this_method": true, "net_moment_μB_per_formula_unit": 0.0, "site_moments_μB": {"Cu": [0.58, -0.58], "O2": [0.13, -0.13, 0.0]}, "list_of_orders": [{"order": "the ground state's order (spins opposed in half of the Cu–Cu pairs at 2.94 Å, 3/4 at 3.39 Å and half at 6.11 Å)", "energy_meV_per_magnetic_atom": -41}, {"order": "spins opposed in half of the Cu–Cu pairs at 2.94 Å, 1/4 at 3.39 Å and half at 6.11 Å", "energy_meV_per_magnetic_atom": -27}, {"order": "spins opposed in all of the Cu–Cu pairs at 2.94 Å, half at 3.39 Å and all at 6.11 Å", "energy_meV_per_magnetic_atom": -25}, {"order": "spins opposed in all of the Cu–Cu pairs at 2.94 Å, half at 3.39 Å and none at 6.11 Å", "energy_meV_per_magnetic_atom": -23}, {"order": "parallel spins", "energy_meV_per_magnetic_atom": 0}]}, "ground_state": {"method": "r²SCAN", "program": "dft", "energy_above_hull_meV_per_atom": 8}, "notes_on_the_results": {"notes": ["By their coarse meshes of k-points, the list's energies can be several meV off.", "Spins are opposed in half of the Cu–Cu pairs at 2.94 Å and in 3/4 at 3.39 Å.", "This is the lowest state found from nine collinear starts. The list's distances and energies, per Cu, are from rougher runs with fewer k-points, on the structure relaxed from parallel spins. With the two compared states relaxed and with the full k-points, this state lies 43 meV per Cu below parallel spins. The list leaves out further states, from −21 up. In the list, the state at 0 is a metal.", "In its magnetic order, a distortion strains the crystal by up to 0.9% and shifts atoms by up to 0.02 Å, which is averaged out in the structure that is given.", "Without a U, the gap in r²SCAN of a compound with moments on an open d shell can be several times too narrow."]}}